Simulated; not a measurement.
{"formula": "SrCaAg2F6", "space_group": "P2_1/c", "property": "electric field gradients and quadrupole couplings", "method": {"name": "r²SCAN", "program": "dft", "known_error": "In our tests on 74 crystals, 83 quadrupole couplings of various elements lay typically 10% from the measured ones, and within 25% four times in five, though small ones can be far off."}, "notes": ["The gradients are for atoms at rest. Vzz is the tensor's principal value of largest size. A coupling is the size of eQVzz/h, for the isotope's tabulated quadrupole moment Q (Stone, IAEA, INDC(NDS)-0833, 2021). A site's number counts its element's sites in the structure's order.", "The remaining notes are on the crystal's structure and ground state.", "r²SCAN puts Cu's and Ag's filled d levels too high, so such a compound's gap is typically 1 to 2 eV too narrow, and can close."], "values": {"sites": {"Ag": {"Vzz_1e21_V_per_m2": -6.07, "asymmetry": 0.06}, "Sr": {"Vzz_1e21_V_per_m2": 4.22, "asymmetry": 0.26, "isotope": "87Sr", "quadrupole_coupling_size_MHz": 31.1, "highest_NQR_line_MHz": 5.16}, "Ca": {"Vzz_1e21_V_per_m2": 1.74, "asymmetry": 0.19, "Vzz_axis": "at 75° to its shortest bond (to F)", "isotope": "43Ca", "quadrupole_coupling_size_MHz": 1.72, "highest_NQR_line_MHz": 0.366}, "F1": {"Vzz_1e21_V_per_m2": 3.93, "asymmetry": 0.19}, "F2": {"Vzz_1e21_V_per_m2": 2.34, "asymmetry": 0.21}, "F3": {"Vzz_1e21_V_per_m2": 2.41, "asymmetry": 0.25}}}, "structure": {"cell": {"a": 5.97, "b": 6.201, "c": 10.456, "beta": 124.26}, "sites": [["Ag", "4e", 0.2695, 0.0609, 0.7504], ["Sr", "2a", 0, 0, 0], ["Ca", "2d", 0.5, 0, 0.5], ["F", "4e", 0.1291, 0.0834, 0.2608], ["F", "4e", 0.262, 0.6778, 0.0709], ["F", "4e", 0.4051, 0.1957, 0.0765]], "relaxed_in": "r²SCAN", "starting_structure": "a calculated one from the Alexandria database"}, "ground_state": {"method": "r²SCAN", "program": "dft", "energy_above_hull_meV_per_atom": 94, "magnetic_order": "none"}, "run_times": {"this_property": ["r²SCAN single point with electric field gradients (20 atoms, 120 k-points): 10 s on 16 vCPUs (AMD EPYC)."]}}